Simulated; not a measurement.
{"material": "amorphous B₂O₃ on monolayer MoTe₂", "family": "amorphous insulators on monolayer channels", "design": {"channel": "MoTe2", "host": "B", "guest": null, "share": 0.3, "nitrogen": 0}, "what": "one periodic stack of amorphous B₂O₃ and monolayer MoTe₂, with two interfaces", "formula": "Mo12B72H8O112Te24", "method": "A stack is periodic, with one perfect trigonal prismatic sheet of 12 formula units between the two faces of a film of the insulator. The film was melted and quenched alone by the learned potential PET-MAD, with every mass set to 25 u, and four hydrogens on each face, which extra anions balance (two H₂O in an oxide). Restraints kept it within 21 Å, the anions apart, and each hydrogen on an anion near its face. That potential, with D3's dispersion, laid the sheet on the film and set the stack's height. Then r²SCAN+rVV10 relaxed its atoms for up to about eight steps at Γ, and r²SCAN at one other k-point lined up the sheet and the film's middle by the potentials at their atoms. The insulator's edges are medians over 6 cells of the glass alone, which PET-MAD quenched and r²SCAN relaxed. They are from PBE0 with 1/ε∞ of exact exchange, in one snapshot of PET-MAD's zero-point and 300 K vibrations. The sheet is cut from the 2H crystal, as r²SCAN+rVV10 relaxes that. Its edges are the free sheet's in HSE06, each moved as spin–orbit coupling moves r²SCAN's. The code is our DFT code, but for the crystal, the spin–orbit shifts and the glass's ε∞, which are VASP's.", "check_against_measurements": {"summary": "This method failed its check, against 20 barriers for holes by photoemission on MoS₂ and WS₂ of one or more layers. A change of insulator was 1.31 eV off (root mean square), where 0.5 was allowed and predicting no change gives 1.28. The values were 1.0 eV off, and the worst, one each of TiO₂ and ZnO, 2.5 eV. Three changes of channel on silica were 0.95 eV off, against 0.57. Six conduction edges by internal photoemission were from 0.4 eV too low to 1.4 eV too high. These figures are from before hydrogen was tethered to the anions in the melt. The channel's gap, which the barrier for electrons subtracts, is unchecked, as are the density, the permittivity and the bonds.", "properties": {}}, "caveats": ["The barriers rest on the dipoles of the film's faces, which the potential and the assumed amount of hydrogen set, and the standard errors leave that out. The potential feels no long-range field, and nothing keeps a film unpolarised. So a stack's barriers are for the film's middle, between faces whose own can differ by 2 eV. An insulator that is grown on a sheet may meet it quite differently, and its screening of the sheet's gap isn't included.", "A stack has a gap if r²SCAN gives it over 0.3 eV at its one k-point. The others are averaged in, and the mean is unsound if they are the majority.", "By our own rule, a cell is partly crystallised if its cations' strongest Bragg peak is over half a perfect crystal's. Glassy ones have 0.15 to 0.4 of it, and some lie between.", "The hybrid's gaps of these glasses can miss those of real films by about 2 eV either way. Silica's is 9.9 eV against a measured 8.9 (Afanas'ev and Stesmans, 2000).", "The quick quench leaves defects in some films, such as molecules of water, or silicon with under four anions."], "this_stack": {"electron_barrier_ev": 3.47, "hole_barrier_ev": 5.541, "r2scan_gap_at_one_k_point_ev": 1.528}, "mean_of_all_stacks": {"electron_barrier_ev": 3.037, "hole_barrier_ev": 5.974, "percent_with_a_gap": 100.0}, "partly_crystallised": false, "strongest_bragg_peak_of_the_cations": 0.122, "closest_pair_across_without_hydrogen": {"atoms": "Te–O", "angstrom": 3.13}, "hydrogens_on_no_anion": 0, "quench_ps": 15.0, "structure_from_learned_potential": {"lattice_angstrom": [[12.271, 0.0, 0.0], [-6.135, 10.627, 0.0], [0.0, 0.0, 28.894]], "sites_fractional": [["Mo", 0.169, 0.6654, 0.0538], ["Te", 0.8368, 0.3335, 0.991], ["Te", 0.8347, 0.3321, 0.1159], ["Mo", 0.3343, 0.9984, 0.0528], ["Te", 0.0029, 0.6666, 0.9918], ["Te", 0.0029, 0.6663, 0.116], ["Mo", 0.1694, 0.1654, 0.0541], ["Te", 0.8356, 0.8324, 0.9915], ["Te", 0.836, 0.8331, 0.116], ["Mo", 0.3358, 0.4993, 0.0543], ["Te", 0.0028, 0.1659, 0.9919], ["Te", 0.0023, 0.1659, 0.1159], ["Mo", 0.5022, 0.8328, 0.0534], ["Te", 0.1688, 0.4986, 0.9916], ["Te", 0.1689, 0.4994, 0.1162], ["Mo", 0.5033, 0.3346, 0.054], ["Te", 0.1678, 0.999, 0.9909], ["Te", 0.1701, 0.9991, 0.1163], ["Mo", 0.6696, 0.666, 0.0539], ["Te", 0.336, 0.3322, 0.9923], ["Te", 0.3361, 0.3323, 0.1166], ["Mo", 0.8354, 0.9992, 0.0538], ["Te", 0.5025, 0.6654, 0.9915], ["Te", 0.5028, 0.6667, 0.116], ["Mo", 0.6697, 0.1669, 0.0529], ["Te", 0.3347, 0.831, 0.9913], ["Te", 0.3355, 0.8327, 0.1152], ["Mo", 0.8358, 0.4993, 0.0538], ["Te", 0.5021, 0.1681, 0.9916], ["Te", 0.5016, 0.1647, 0.114], ["Mo", 0.0027, 0.8333, 0.0539], ["Te", 0.6697, 0.4994, 0.9914], ["Te", 0.6697, 0.4996, 0.1164], ["Mo", 0.0023, 0.333, 0.0539], ["Te", 0.6694, 0.9994, 0.9913], ["Te", 0.6682, 0.9999, 0.1155], ["O", 0.834, 0.5395, 0.259], ["B", 0.9299, 0.0697, 0.7998], ["O", 0.3843, 0.9221, 0.3684], ["B", 0.0609, 0.9823, 0.8366], ["O", 0.6209, 0.1156, 0.2479], ["O", 0.9989, 0.5868, 0.478], ["B", 0.7391, 0.5964, 0.8658], ["O", 0.7638, 0.5476, 0.7152], ["O", 0.0937, 0.4091, 0.5064], ["O", 0.7061, 0.4904, 0.8414], ["B", 0.4413, 0.8824, 0.3999], ["B", 0.9045, 0.2373, 0.7617], ["O", 0.8655, 0.8379, 0.5203], ["O", 0.2003, 0.2374, 0.2942], ["O", 0.2727, 0.6399, 0.6337], ["O", 0.1829, 0.0189, 0.8461], ["O", 0.6452, 0.7466, 0.5259], ["B", 0.8618, 0.0766, 0.5064], ["B", 0.6517, 0.1083, 0.2926], ["O", 0.1781, 0.5456, 0.3482], ["O", 0.4683, 0.6432, 0.865], ["B", 0.5307, 0.5774, 0.8619], ["O", 0.2692, 0.3755, 0.5155], ["O", 0.428, 0.3193, 0.5179], ["O", 0.2701, 0.5407, 0.791], ["O", 0.5748, 0.1852, 0.6211], ["B", 0.7727, 0.8737, 0.7608], ["O", 0.8676, 0.5585, 0.7848], ["O", 0.9892, 0.5326, 0.8776], ["O", 0.4441, 0.6071, 0.3511], ["B", 0.9792, 0.4948, 0.4479], ["O", 0.572, 0.0366, 0.5114], ["O", 0.9719, 0.2828, 0.6629], ["O", 0.5677, 0.0294, 0.3245], ["B", 0.6112, 0.308, 0.627], ["B", 0.3701, 0.9085, 0.2463], ["B", 0.0293, 0.3713, 0.6964], ["B", 0.4376, 0.9652, 0.3269], ["O", 0.5802, 0.4339, 0.2384], ["O", 0.1312, 0.834, 0.722], ["O", 0.4826, 0.0238, 0.9005], ["O", 0.9876, 0.8768, 0.2503], ["O", 0.8605, 0.87, 0.7331], ["B", 0.8714, 0.5728, 0.7376], ["O", 0.1312, 0.6073, 0.8165], ["B", 0.8059, 0.2415, 0.3481], ["O", 0.8532, 0.0631, 0.6612], ["O", 0.6651, 0.3656, 0.6687], ["B", 0.8751, 0.8538, 0.6867], ["O", 0.7932, 0.8498, 0.6539], ["O", 0.0311, 0.0604, 0.8136], ["O", 0.9962, 0.6482, 0.3135], ["O", 0.2122, 0.4179, 0.4418], ["O", 0.7808, 0.5828, 0.3319], ["B", 0.3365, 0.377, 0.8437], ["B", 0.8411, 0.3214, 0.4033], ["O", 0.661, 0.1278, 0.8198], ["O", 0.4886, 0.951, 0.4385], ["O", 0.7788, 0.1927, 0.3935], ["B", 0.4271, 0.7082, 0.3504], ["B", 0.7803, 0.6202, 0.3768], ["O", 0.6126, 0.5631, 0.5654], ["O", 0.865, 0.3834, 0.4439], ["O", 0.5941, 0.3755, 0.593], ["B", 0.9654, 0.7601, 0.8613], ["B", 0.0094, 0.0602, 0.4526], ["O", 0.1297, 0.6989, 0.3779], ["B", 0.5182, 0.112, 0.2275], ["O", 0.2871, 0.3053, 0.8054], ["B", 0.8589, 0.1769, 0.6556], ["B", 0.6343, 0.1337, 0.6456], ["O", 0.4044, 0.1418, 0.8361], ["B", 0.9596, 0.8565, 0.4909], ["O", 0.0129, 0.1661, 0.3355], ["O", 0.5746, 0.9998, 0.7547], ["B", 0.7049, 0.4906, 0.675], ["O", 0.4321, 0.6702, 0.7396], ["B", 0.3822, 0.4813, 0.3414], ["O", 0.2247, 0.5754, 0.2687], ["O", 0.4088, 0.821, 0.5031], ["O", 0.3082, 0.3953, 0.3736], ["O", 0.4527, 0.7784, 0.3899], ["O", 0.2563, 0.3603, 0.8791], ["O", 0.108, 0.3676, 0.2989], ["B", 0.1238, 0.5835, 0.3806], ["O", 0.5642, 0.7083, 0.6013], ["B", 0.4941, 0.3107, 0.2379], ["B", 0.5092, 0.9465, 0.8852], ["O", 0.6773, 0.2615, 0.8822], ["B", 0.3577, 0.5549, 0.7586], ["O", 0.0691, 0.5085, 0.4172], ["O", 0.9768, 0.1157, 0.4866], ["O", 0.9873, 0.3482, 0.7413], ["O", 0.0613, 0.7413, 0.8481], ["O", 0.7165, 0.2514, 0.5299], ["O", 0.5202, 0.2215, 0.2203], ["B", 0.3142, 0.6997, 0.2736], ["B", 0.934, 0.6493, 0.4844], ["B", 0.0498, 0.419, 0.549], ["B", 0.1092, 0.26, 0.3111], ["O", 0.265, 0.239, 0.7276], ["B", 0.0599, 0.7278, 0.3498], ["O", 0.8449, 0.7463, 0.388], ["O", 0.9506, 0.9546, 0.3567], ["O", 0.1964, 0.6965, 0.6969], ["O", 0.3244, 0.7829, 0.239], ["O", 0.5149, 0.1924, 0.5031], ["O", 0.9659, 0.8692, 0.8529], ["O", 0.6543, 0.635, 0.8748], ["B", 0.101, 0.7124, 0.712], ["O", 0.3052, 0.6512, 0.5522], ["O", 0.6478, 0.7815, 0.7596], ["B", 0.6094, 0.6719, 0.5652], ["B", 0.4907, 0.9367, 0.4852], ["B", 0.4482, 0.7392, 0.8578], ["O", 0.9765, 0.8433, 0.6751], ["O", 0.7802, 0.1735, 0.749], ["O", 0.3967, 0.748, 0.3098], ["B", 0.3566, 0.3536, 0.494], ["O", 0.6814, 0.5561, 0.642], ["O", 0.7577, 0.3463, 0.8078], ["B", 0.0064, 0.0797, 0.3674], ["O", 0.1406, 0.0294, 0.7058], ["B", 0.6733, 0.1014, 0.7746], ["B", 0.871, 0.5921, 0.3022], ["B", 0.7738, 0.9466, 0.6426], ["O", 0.8463, 0.1575, 0.5329], ["O", 0.5638, 0.8535, 0.6996], ["O", 0.0461, 0.1229, 0.4113], ["B", 0.084, 0.9018, 0.7021], ["O", 0.3428, 0.7266, 0.8383], ["B", 0.5239, 0.307, 0.4986], ["O", 0.6149, 0.3999, 0.4724], ["O", 0.274, 0.079, 0.7712], ["O", 0.8697, 0.3707, 0.3579], ["O", 0.9234, 0.3689, 0.5546], ["B", 0.3999, 0.7725, 0.5462], ["B", 0.2872, 0.0834, 0.8179], ["B", 0.2971, 0.3941, 0.4207], ["B", 0.9504, 0.8458, 0.3681], ["B", 0.2368, 0.5902, 0.5905], ["B", 0.3063, 0.3331, 0.7592], ["B", 0.248, 0.6241, 0.8146], ["O", 0.4653, 0.4565, 0.8476], ["O", 0.6829, 0.9323, 0.6122], ["O", 0.7614, 0.1902, 0.6403], ["O", 0.7096, 0.5287, 0.4079], ["O", 0.3908, 0.4388, 0.2985], ["O", 0.0522, 0.8344, 0.3569], ["B", 0.5699, 0.9652, 0.7088], ["O", 0.0053, 0.7756, 0.4915], ["B", 0.2262, 0.1147, 0.736], ["O", 0.5352, 0.8591, 0.8747], ["O", 0.7638, 0.955, 0.5009], ["B", 0.5496, 0.7673, 0.7331], ["B", 0.3226, 0.3176, 0.2821], ["O", 0.4227, 0.9961, 0.2114], ["O", 0.565, 0.0358, 0.6741], ["B", 0.7101, 0.5062, 0.4548], ["O", 0.136, 0.4803, 0.6862], ["B", 0.5752, 0.8265, 0.5987], ["B", 0.6279, 0.4987, 0.6004], ["O", 0.8063, 0.5911, 0.4821], ["B", 0.7767, 0.4644, 0.8116], ["B", 0.1979, 0.6015, 0.6723], ["O", 0.981, 0.6129, 0.7143], ["O", 0.0118, 0.9512, 0.4583], ["O", 0.9529, 0.1892, 0.7932], ["B", 0.759, 0.8471, 0.515], ["O", 0.3696, 0.362, 0.4463], ["B", 0.6022, 0.1592, 0.5141], ["O", 0.3654, 0.4547, 0.7432], ["O", 0.484, 0.8432, 0.5799], ["O", 0.3734, 0.2681, 0.2526], ["O", 0.8597, 0.6654, 0.883], ["O", 0.124, 0.4825, 0.5855], ["B", 0.1927, 0.4025, 0.4889], ["B", 0.828, 0.2577, 0.5382], ["O", 0.3652, 0.9544, 0.2892], ["B", 0.06, 0.6282, 0.8476], ["B", 0.6966, 0.2454, 0.8372], ["O", 0.8107, 0.9682, 0.7924], ["O", 0.773, 0.1878, 0.3061], ["B", 0.1675, 0.4941, 0.3054], ["H", 0.9061, 0.5548, 0.241], ["H", 0.9138, 0.8775, 0.2611], ["H", 0.0533, 0.9361, 0.2703], ["H", 0.6686, 0.4575, 0.2382], ["H", 0.4077, 0.1197, 0.8678], ["H", 0.2991, 0.4101, 0.9058], ["H", 0.6174, 0.1812, 0.8959], ["H", 0.9334, 0.5508, 0.8952]]}, "structure_after_r2scan": {"lattice_angstrom": [[12.271, 0.0, 0.0], [-6.135, 10.627, 0.0], [0.0, 0.0, 28.894]], "sites_fractional": [["Mo", 0.1931, 0.6465, 0.0545], ["Te", 0.8592, 0.314, 0.9912], ["Te", 0.8579, 0.3132, 0.1169], ["Mo", 0.3551, 0.9778, 0.0544], ["Te", 0.0246, 0.6481, 0.9934], ["Te", 0.0242, 0.6467, 0.116], ["Mo", 0.1932, 0.1458, 0.0551], ["Te", 0.8578, 0.814, 0.9921], ["Te", 0.8576, 0.8138, 0.1174], ["Mo", 0.3551, 0.4781, 0.0552], ["Te", 0.0249, 0.1463, 0.9932], ["Te", 0.0243, 0.1467, 0.1163], ["Mo", 0.5243, 0.8158, 0.0543], ["Te", 0.1914, 0.4802, 0.9922], ["Te", 0.1904, 0.4802, 0.1176], ["Mo", 0.5259, 0.318, 0.0553], ["Te", 0.1909, 0.9805, 0.9917], ["Te", 0.192, 0.98, 0.1179], ["Mo", 0.6936, 0.647, 0.0546], ["Te", 0.3582, 0.3132, 0.9931], ["Te", 0.3577, 0.3135, 0.1176], ["Mo", 0.8555, 0.9779, 0.0546], ["Te", 0.5234, 0.6458, 0.9935], ["Te", 0.5248, 0.6476, 0.1163], ["Mo", 0.6952, 0.1472, 0.0537], ["Te", 0.357, 0.8131, 0.9918], ["Te", 0.3575, 0.8131, 0.1169], ["Mo", 0.8556, 0.4777, 0.0543], ["Te", 0.5247, 0.1498, 0.9938], ["Te", 0.5272, 0.1469, 0.1147], ["Mo", 0.0248, 0.8169, 0.0549], ["Te", 0.691, 0.4802, 0.9918], ["Te", 0.6931, 0.4816, 0.1174], ["Mo", 0.0248, 0.3156, 0.0545], ["Te", 0.6918, 0.9797, 0.9916], ["Te", 0.6908, 0.9805, 0.117], ["O", 0.8049, 0.536, 0.251], ["B", 0.9365, 0.0679, 0.8076], ["O", 0.3924, 0.8959, 0.375], ["B", 0.06, 0.9698, 0.8441], ["O", 0.5916, 0.1499, 0.2575], ["O", 0.9897, 0.5898, 0.4846], ["B", 0.7272, 0.595, 0.8674], ["O", 0.7801, 0.56, 0.7075], ["O", 0.0951, 0.4191, 0.51], ["O", 0.6978, 0.5111, 0.8324], ["B", 0.4774, 0.882, 0.4023], ["B", 0.934, 0.2394, 0.7625], ["O", 0.861, 0.8491, 0.5168], ["O", 0.1746, 0.2899, 0.2823], ["O", 0.2953, 0.6454, 0.6329], ["O", 0.1818, 0.0008, 0.8505], ["O", 0.6414, 0.7511, 0.5219], ["B", 0.8557, 0.085, 0.5009], ["B", 0.6322, 0.133, 0.2989], ["O", 0.1534, 0.6058, 0.3414], ["O", 0.4505, 0.618, 0.8588], ["B", 0.514, 0.5569, 0.8714], ["O", 0.2723, 0.386, 0.5116], ["O", 0.4399, 0.343, 0.5076], ["O", 0.2608, 0.5437, 0.7897], ["O", 0.5774, 0.1899, 0.6186], ["B", 0.7641, 0.8806, 0.7694], ["O", 0.8696, 0.58, 0.7806], ["O", 0.9609, 0.5047, 0.8756], ["O", 0.4585, 0.5961, 0.3581], ["B", 0.9915, 0.5103, 0.4522], ["O", 0.5746, 0.056, 0.5118], ["O", 0.9745, 0.3016, 0.6614], ["O", 0.5601, 0.0433, 0.3307], ["B", 0.6191, 0.3147, 0.6222], ["B", 0.3692, 0.8906, 0.2541], ["B", 0.0508, 0.3764, 0.6958], ["B", 0.4335, 0.9548, 0.3338], ["O", 0.5475, 0.4083, 0.2314], ["O", 0.1435, 0.8382, 0.7185], ["O", 0.5227, 0.0268, 0.8987], ["O", 0.9303, 0.8442, 0.2487], ["O", 0.8467, 0.8689, 0.741], ["B", 0.8826, 0.5858, 0.7335], ["O", 0.1246, 0.6004, 0.8232], ["B", 0.8019, 0.2637, 0.3522], ["O", 0.8636, 0.079, 0.6628], ["O", 0.6861, 0.3778, 0.6612], ["B", 0.8679, 0.8553, 0.6955], ["O", 0.797, 0.8628, 0.6608], ["O", 0.0331, 0.0522, 0.8224], ["O", 0.9585, 0.6621, 0.3066], ["O", 0.1794, 0.3995, 0.4409], ["O", 0.7389, 0.5735, 0.3223], ["B", 0.3227, 0.3572, 0.8566], ["B", 0.8598, 0.3314, 0.4086], ["O", 0.6849, 0.1543, 0.8154], ["O", 0.5333, 0.9621, 0.438], ["O", 0.8081, 0.2068, 0.3939], ["B", 0.4636, 0.7089, 0.3544], ["B", 0.7299, 0.618, 0.3647], ["O", 0.6128, 0.5676, 0.5606], ["O", 0.8973, 0.3851, 0.4503], ["O", 0.5924, 0.3786, 0.5891], ["B", 0.9566, 0.7467, 0.869], ["B", 0.9954, 0.0603, 0.4436], ["O", 0.0604, 0.7096, 0.3796], ["B", 0.4828, 0.1039, 0.2321], ["O", 0.2968, 0.3003, 0.8144], ["B", 0.8649, 0.1909, 0.6555], ["B", 0.6375, 0.1389, 0.6434], ["O", 0.4038, 0.1065, 0.837], ["B", 0.9532, 0.8647, 0.4868], ["O", 0.9963, 0.1733, 0.3277], ["O", 0.6007, 0.0232, 0.7514], ["B", 0.7223, 0.5019, 0.6677], ["O", 0.4318, 0.6624, 0.7395], ["B", 0.3764, 0.477, 0.3423], ["O", 0.2524, 0.5641, 0.2823], ["O", 0.4291, 0.836, 0.5017], ["O", 0.2742, 0.4016, 0.3695], ["O", 0.5037, 0.7882, 0.3918], ["O", 0.2235, 0.3325, 0.884], ["O", 0.0717, 0.3909, 0.3188], ["B", 0.0956, 0.6191, 0.3795], ["O", 0.5827, 0.7209, 0.6], ["B", 0.4465, 0.2923, 0.2315], ["B", 0.53, 0.9344, 0.8877], ["O", 0.6813, 0.2834, 0.8757], ["B", 0.3534, 0.5518, 0.7614], ["O", 0.0807, 0.5514, 0.4182], ["O", 0.9637, 0.1192, 0.4768], ["O", 0.0282, 0.3418, 0.7411], ["O", 0.054, 0.7274, 0.8589], ["O", 0.7231, 0.2694, 0.5292], ["O", 0.4425, 0.182, 0.2184], ["B", 0.3392, 0.6913, 0.2814], ["B", 0.9385, 0.6654, 0.4782], ["B", 0.052, 0.4336, 0.5521], ["B", 0.0858, 0.2879, 0.3107], ["O", 0.2464, 0.2312, 0.7374], ["B", 0.0048, 0.7383, 0.3447], ["O", 0.7771, 0.7446, 0.3719], ["O", 0.8881, 0.9608, 0.3523], ["O", 0.2087, 0.7007, 0.6934], ["O", 0.335, 0.767, 0.2473], ["O", 0.5294, 0.2171, 0.495], ["O", 0.9626, 0.859, 0.8606], ["O", 0.6387, 0.6224, 0.8829], ["B", 0.1133, 0.7162, 0.7092], ["O", 0.3145, 0.6669, 0.5506], ["O", 0.637, 0.7995, 0.7672], ["B", 0.6139, 0.6787, 0.5616], ["B", 0.5138, 0.9526, 0.4846], ["B", 0.4436, 0.7236, 0.8582], ["O", 0.9628, 0.8314, 0.686], ["O", 0.8118, 0.1882, 0.7477], ["O", 0.4331, 0.7467, 0.3137], ["B", 0.3595, 0.3705, 0.4865], ["O", 0.6942, 0.5652, 0.635], ["O", 0.7506, 0.3659, 0.7998], ["B", 0.9753, 0.0851, 0.3601], ["O", 0.1229, 0.022, 0.7149], ["B", 0.7001, 0.1233, 0.7717], ["B", 0.8347, 0.594, 0.2932], ["B", 0.7833, 0.9602, 0.6461], ["O", 0.8497, 0.1714, 0.5275], ["O", 0.5521, 0.8534, 0.7017], ["O", 0.0354, 0.1212, 0.402], ["B", 0.0778, 0.8967, 0.7077], ["O", 0.3416, 0.7234, 0.8401], ["B", 0.5394, 0.3328, 0.4912], ["O", 0.6427, 0.4317, 0.4721], ["O", 0.27, 0.0719, 0.7756], ["O", 0.8545, 0.3892, 0.3672], ["O", 0.9258, 0.3736, 0.5594], ["B", 0.4151, 0.7856, 0.5447], ["B", 0.285, 0.0622, 0.8218], ["B", 0.2715, 0.394, 0.4167], ["B", 0.8858, 0.8492, 0.3576], ["B", 0.2491, 0.6067, 0.5896], ["B", 0.3006, 0.327, 0.7688], ["B", 0.2422, 0.6224, 0.8173], ["O", 0.4468, 0.43, 0.8712], ["O", 0.6937, 0.9432, 0.6146], ["O", 0.7648, 0.1974, 0.6387], ["O", 0.6688, 0.5322, 0.3994], ["O", 0.3916, 0.433, 0.3014], ["O", 0.9925, 0.8433, 0.3489], ["B", 0.5766, 0.974, 0.7077], ["O", 0.0039, 0.788, 0.4917], ["B", 0.2131, 0.1077, 0.744], ["O", 0.5381, 0.8351, 0.8777], ["O", 0.7547, 0.9634, 0.4994], ["B", 0.5417, 0.7713, 0.7365], ["B", 0.2997, 0.3356, 0.2758], ["O", 0.417, 0.9775, 0.2197], ["O", 0.5688, 0.0387, 0.6711], ["B", 0.7106, 0.5285, 0.443], ["O", 0.1577, 0.4859, 0.6854], ["B", 0.5892, 0.837, 0.5989], ["B", 0.6317, 0.5039, 0.5953], ["O", 0.8266, 0.6252, 0.4557], ["B", 0.772, 0.4847, 0.8049], ["B", 0.2169, 0.6066, 0.6711], ["O", 0.9948, 0.6162, 0.7135], ["O", 0.9958, 0.9507, 0.4512], ["O", 0.9697, 0.1887, 0.7973], ["B", 0.7531, 0.8557, 0.5115], ["O", 0.3618, 0.3793, 0.4388], ["B", 0.61, 0.18, 0.5113], ["O", 0.3611, 0.4479, 0.7518], ["O", 0.4991, 0.8533, 0.5789], ["O", 0.3309, 0.2762, 0.2434], ["O", 0.8453, 0.6517, 0.8866], ["O", 0.1277, 0.5096, 0.5861], ["B", 0.183, 0.4018, 0.4886], ["B", 0.8323, 0.2698, 0.5376], ["O", 0.3535, 0.9294, 0.2974], ["B", 0.046, 0.6118, 0.8536], ["B", 0.7036, 0.2679, 0.8311], ["O", 0.8127, 0.9726, 0.8022], ["O", 0.7541, 0.2188, 0.3105], ["B", 0.1569, 0.5164, 0.3144], ["H", 0.8783, 0.562, 0.2322], ["H", 0.9062, 0.9004, 0.2349], ["H", 0.9993, 0.8983, 0.2686], ["H", 0.6322, 0.4218, 0.2299], ["H", 0.414, 0.0794, 0.8672], ["H", 0.2476, 0.3734, 0.9137], ["H", 0.6377, 0.2024, 0.8913], ["H", 0.9042, 0.5163, 0.8954]]}, "definitions": "The barrier for holes is the channel's valence edge less the insulator's, and that for electrons is the insulator's conduction edge less the channel's. By our own rule, the glass's valence edge passes over one filled level for every 20 anions, which in oxides usually puts it 0.2 to 0.7 eV under the highest, and with nitrogen can put it further. Its conduction edge passes over up to as many empty levels that are spread over fewer than ten atoms.", "run_times": ["r²SCAN and HSE06 on the channel in our DFT code, 2 runs (3 to 12 atoms): 17 to 235 s each on 16 vCPUs (AMD EPYC, Intel Xeon).", "melt, quench and vibrations of the glass with PET-MAD, 6 runs (130 atoms): 1,594 to 1,760 s each on 4 vCPUs (Intel Xeon).", "r²SCAN relaxation of the glass in our DFT code, 6 runs (130 atoms): 505 to 1,236 s each on 16 vCPUs (AMD EPYC, Intel Xeon).", "levels of the glass in our DFT code, once with HSE06 and twice with dielectric-dependent PBE0, 6 runs (130 atoms): 222 to 370 s each on 16 vCPUs (AMD EPYC, Intel Xeon).", "melt and quench of the film with PET-MAD, 16 runs (192 atoms): 2,546 to 3,431 s each on 4 vCPUs (AMD EPYC).", "relaxation of the sheet on the film with PET-MAD and D3, 16 runs (228 atoms): 662 to 949 s each on 4 vCPUs (AMD EPYC).", "r²SCAN+rVV10 relaxation of the stack in our DFT code, 16 runs (228 atoms): 92 to 253 s each on 16 vCPUs (AMD EPYC, Intel Xeon)."]}